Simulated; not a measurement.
{"fragment": "C6H6", "formula": "C6H6", "abbreviations": {"C6H6": "benzene, C6H6"}, "face": "CsCl-type RuSi(110)", "about": "Part of a network of reactions for the thermal atomic layer deposition of RuSi on itself. The slab was cut from the crystal at rev-vdW-DF2's lattice (a = 2.931 Å), and is 6.3 Å thick, with its lowest 50% of atoms held and Ru and Si outermost. In rev-vdW-DF2 it had the lowest surface energy of 8 endings of 5 low-index faces that aren't polar, each in its smallest cell, at chemical potentials midway between those of the film's equilibria with its two neighbouring solids. In rev-vdW-DF2's tests of this slab with Cl, CO and an adatom, a finer k-mesh than the energies' moved an energy of adsorption by up to 0.03 eV (1.5%), a wider cell (where the site was the same) by 0.02 eV (1.1%), and more held layers by 0.04 eV (2.2%), where the percentages are of those energies' mean size. The film is taken to be this form of the crystal, though it may grow in another, or be amorphous.", "method": "Plane-wave PAW DFT. rev-vdW-DF2 made the structures and vibrations, from starts that learned potentials proposed, and r²SCAN+rVV10, optB88-vdW and RPBE are single points on those structures. optB88-vdW is close kin to rev-vdW-DF2, so their agreement shows little, and RPBE has no dispersion, so it binds large fragments too weakly. A star marks what is adsorbed. Each fragment is alone in its cell on a clean face, where a film that grows is crowded and rough. Energies are electronic, with no zero-point energy unless they say so. The slab is Ru32Si32, with its lowest 32 atoms held, in a cell of 0.97 nm² by 22.5 Å, with a dipole correction. Its k-mesh is 2×2 shifted for structures and 3×3 for energies, which are extrapolated from a Gaussian smearing of 0.2 eV. Each energy had a search for lower electronic states. rev-vdW-DF2's also tested for a magnet, and the other methods have spin only where it found one. Free molecules and solids were relaxed in rev-vdW-DF2 too, in cells and meshes of their own, and each method has one cutoff for them and the slab. Atoms count as bonded within 1.22 times the sum of their covalent radii plus 0.1 Å, and hollows of different stacking aren't told apart. Wavenumbers are with the slab held still, so by the reduced mass the stretch of a bond to one of its atoms is too low, by up to about half where that atom is much the lighter.", "search": "The learned potential PET-MAD relaxed 112 starts, which were made by docking it at random sites. It then tried 96 changes to the lowest. Another learned potential relaxed 144 more starts. DFT relaxed 5 of the proposed structures.", "known_errors": ["Against 9 binding energies of H, O and small molecules on Ru, Rh and Ir, derived from measurements, the mean absolute error was 0.33 eV (29% of the mean size) in rev-vdW-DF2, 0.49 (43%) in r²SCAN+rVV10, 0.33 (29%) in optB88-vdW and 0.29 (25%) in RPBE. In rev-vdW-DF2, all of them were too strong. RPBE's error is mostly that of NH₃ and two alkanes, which it binds too weakly or not at all. In rev-vdW-DF2, 7 differences between them of over 0.2 eV (0.61 on average) were 25% off, and 100% had the right sign. So rev-vdW-DF2 missed our pass mark (0.2 eV and 25%, with differences under 50% off and 85% right in sign). Trends between faces are barely tested. No measured case had a halogen, a precursor or a large ligand, or was on Mo or a compound.", "A random 75 early fragments were searched again, about three times as hard and from another seed. In rev-vdW-DF2 that found a state over 0.1 eV lower (3% of a mean formation energy) in 6 of them, by at most 0.8 eV. The larger ones among them had had about 50 to 65 starts on PET-MAD, where later ones have 112."], "first_starts_that_became_something_else_on_PET-MAD": {"cyclo[CCHCHCHCHCH]* + H*": 1}, "adsorption_energy_eV": {"reaction": "C6H6(g) → C6H6*", "rev-vdW-DF2": -0.74, "r²SCAN+rVV10": -0.82, "optB88-vdW": -0.64, "RPBE": 0.68, "range": "1.50 eV, 208% of their mean size (0.18 eV without RPBE)", "signs": "differ, but only by RPBE's"}, "formation_energy_eV": {"reaction": "6 CH4(g) → C6H6* + 9 H2(g)", "rev-vdW-DF2": 5.62, "r²SCAN+rVV10": 6.44, "optB88-vdW": 5.63, "RPBE": 7.68, "range": "2.06 eV, 32% of their mean size (0.82 eV without RPBE)", "signs": "agree"}, "desorption": {"about": "Whole, by detailed balance with an ideal gas, assuming that every collision sticks with no barrier, on 15 sites a nm². It may react sooner. The adsorbate's atoms vibrate harmonically on a rigid slab, with imaginary modes and those under 50 cm⁻¹ raised to that, which understates the entropy of what is loosely bound.", "°C": [200, 300, 400], "rev-vdW-DF2_zero_point_change_on_adsorbing_eV": 0.01, "free_energy_of_adsorption_at_10_Pa_eV": {"rev-vdW-DF2": [0.51, 0.76, 1.01], "r²SCAN+rVV10": [0.42, 0.68, 0.92], "optB88-vdW": [0.61, 0.86, 1.11]}, "log10_rate_constant_per_s": {"rev-vdW-DF2": [9.3, 10.6, 11.4], "r²SCAN+rVV10": [8.5, 9.9, 10.8], "optB88-vdW": [10.4, 11.5, 12.2], "range": [1.9, 1.6, 1.4]}, "unbound_at_this_structure_or_too_weakly_bound_for_a_rate_in": ["RPBE"]}, "in_rev-vdW-DF2": {"bonded": "C to 1 Ru (×4)", "bonds_to_the_slab_Å": {"C1–Ru(s)": [2.35], "C3–Ru(s)": [2.46], "C9–Ru(s)": [2.45], "C11–Ru(s)": [2.35]}, "own_bonds_Å": {"C1–C3": 1.42, "C3–C5": 1.44, "C5–C7": 1.37, "C7–C9": 1.44, "C1–C11": 1.46, "C9–C11": 1.42}, "bader_charge_e": -0.16, "bader_charges_e": {"C1": -0.1, "C3": -0.08, "C5": -0.03, "C7": -0.03, "C9": -0.08, "C11": -0.1}, "work_function_eV": {"clean": 5.14, "with_it": 4.31}, "d_band_centre_of_the_bonded_atoms_when_clean_eV": -1.33, "largest_move_of_a_slab_atom_Å": 0.18, "wavenumbers_cm-1": "79 94 117 135 222 240 409 449 571 574 635 730 814 824 886 899 909 937 973 994 995 1134 1136 1154 1319 1351 1398 1411 1477 1537 3065 3072 3078 3084 3089 3099", "poses_and_their_eV_above_it_on_the_structures_mesh": [["C to 1 Ru (×4)", 0.0], ["no bond to the slab", 0.2], ["C to 1 Ru (×4); C to 1 Si (×2)", 0.71]], "structure_Å": "C1 0.00 0.00 2.18; H2 -0.48 0.96 2.38; C3 1.39 -0.14 2.41; H4 1.98 0.75 2.64; C5 1.93 -1.42 2.75; H6 2.98 -1.50 3.02; C7 1.13 -2.54 2.75; H8 1.55 -3.52 3.02; C9 -0.26 -2.46 2.41; H10 -0.91 -3.31 2.63; C11 -0.85 -1.19 2.18; H12 -1.91 -1.05 2.38; Ru(s) 0.92 0.22 0.03; Ru(s) -0.75 -2.14 0.03"}, "run_times": ["a search for a fragment's poses with the learned potential PET-MAD (76 atoms): 425 s on 16 vCPUs (AMD EPYC).", "relaxations with a learned potential, and not DFT (76 atoms): 22 s on one shared H100.", "rev-vdW-DF2 relaxation of a slab, 6 runs (64 to 76 atoms): 22 to 299 s each on 16 vCPUs (AMD EPYC).", "rev-vdW-DF2 single point on a slab, with a search for lower electronic states, 3 runs (64 to 76 atoms): 13 to 155 s each on 16 vCPUs (AMD EPYC).", "r²SCAN+rVV10 single point on a slab, with a search for lower electronic states, 2 runs (64 to 76 atoms): 57 to 91 s each on 16 vCPUs (AMD EPYC).", "optB88-vdW single point on a slab, with a search for lower electronic states, 2 runs (64 to 76 atoms): 25 to 41 s each on 16 vCPUs (AMD EPYC).", "RPBE single point on a slab, with a search for lower electronic states, 2 runs (64 to 76 atoms): 15 to 21 s each on 16 vCPUs (AMD EPYC).", "rev-vdW-DF2 force constants of an adsorbate by finite differences in the DFT code, 2 runs (76 atoms): 236 to 414 s each on 16 vCPUs (AMD EPYC)."]}